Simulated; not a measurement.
{"formula": "Ag3SbS4", "space_group": "I-42m", "property": "barrier to an ion's migration", "of": {"ion": "Ag", "charge": 1, "mechanism": "vacancy", "path": "the easiest"}, "method": {"name": "HSE06 in a supercell, on paths from nudged elastic bands in the learned potential PET-MAD", "program": "The DFT code, with UPET 0.3.1 and ASE 3.30 for the paths", "known_error": "In our tests on 21 barriers of charged defects in insulators, nearly all of them vacancies, HSE06 missed the measured one by 0.16 eV on average and was too low in 17, where r²SCAN missed by 0.13 eV."}, "notes": ["The barrier is the least energy, above the lowest form of one isolated vacancy, at which the hops that were found join into an endless path. The energy to make the vacancy, its binding to other defects, and zero-point motion are left out.", "The supercell has 64 atoms and repeats every 11.6 Å, with the crystal's lattice held. The vacancy is made by removing Ag⁺, against a uniform background charge, so no polaron goes with it. The lattice is r²SCAN's, and HSE06's own could give another barrier. The potential has no notion of charge, so its own energies may be those of another charge.", "The potential's own figures and the size corrections come from structures that the learned potential PET-MAD relaxed and DFT didn't. The potential was trained on r²SCAN, and has no notion of charge.", "Each energy has its own size correction, for the strain between the defect and its periodic copies, which the potential finds in a cell of 320 atoms.", "HSE06 samples the supercell's whole zone with a mesh of 4 k-points.", "An element's sites are numbered in the order in which the structure lists them.", "The search follows a limited number of forms and hops, and can miss a lower path.", "Fixed settings of the search for hops, unless a run says otherwise: BFGS relaxes the defect's forms to 0.015 eV/Å or for 150 steps, whichever comes first. Each hop is first relaxed halfway along, in up to 5 of the roomiest ways past the atoms in between. Only hops that may bear on a barrier, and a few more, get a band, by one of those ways. Another way gets one only if its middle lies below that band's top, so a lower way can be missed. A band starts with 5 to 9 images between its ends, and has springs of 1 eV/Å² and the improved tangent. FIRE moves it to 0.3 eV/Å or for 25 steps, and then, with its top image climbing and looser limits for the others, to 0.04 eV/Å or for 80 steps. A band that passes a resting place is split there. A top image that hasn't settled is then moved on its own, by BFGS. A hop is given up if its ends relax to other places, if over 0.12 eV/Å is left on its top image, or if an atom jumps over 2.2 Å between images. In a larger cell BFGS relaxes each form and saddle to 0.01 eV/Å or for 110 steps, with a saddle kept from moving along its unstable mode, or along its band if none is found. It counts as lost there if its fastest atom's distance to one of its 4 nearest neighbours changes by over 0.3 Å. Any band still running 120 minutes into the search is stopped, and so is any relaxation at 180 minutes.", "Fixed settings of the denser bands in PET-MAD: up to 12 hops that still have no saddle, and may decide the easiest path or the barrier that was asked for, get such bands from two starts, and keep the lower. Those have 7 to 35 images between their ends, whatever number the run has set, and springs of 5 eV/Å². FIRE moves them whole for up to 250 steps, and only then do their top images climb, by BFGS. They are given up 220 minutes into the search, and in this potential the search's other two limits on time are 180 minutes longer than usual.", "Fixed settings of DFT's correction of a hop: it takes up to 10 quasi-Newton steps, which start from the potential's force constants and move no atom over 0.2 Å. They end once the next is predicted to change the energy by under 0.02 eV, or 0.06 after the last that is allowed, and that change is added. A saddle whose first forces reach 0.15 eV/Å (rms) is also tested by a step off it, if any step is left. HSE06 takes its own such steps after the semilocal functional's, from that one's geometry and force constants wherever it has settled the cell.", "The values leave out spin–orbit coupling.", "The remaining notes are on the crystal's structure and ground state.", "r²SCAN puts Cu's and Ag's filled d levels too high, so such a compound's gap is typically 0.6 to 1.1 eV too narrow, and can close."], "values": {"barrier_eV": 0.44, "path_crosses_the_crystal": "in all three directions", "hops_calculated_in_DFT": [{"between": "Ag2 and Ag1", "length_Å": 4.09, "direction": "along ⟨201⟩", "saddle_above_the_lowest_form_eV": 0.44}, {"between": "Ag2 and Ag2", "length_Å": 4.11, "direction": "along ⟨110⟩", "saddle_above_the_lowest_form_eV": 0.54}], "energy_above_the_lowest_form_eV": {"Ag2": 0.0, "Ag1": 0.07}, "neighbours_of_the_moving_ion": {"at_the_limiting_saddle": "3 S at 2.47 to 2.72 Å, 1 more S at 2.90 Å and 1 Sb at 3.23 Å", "nearest_other_atom_there": "Ag at 3.10 Å", "nearest_S_there_had_they_not_moved": "2.13 to 2.90 Å", "nearest_S_when_it_is_on_its_lattice_site": "4 at 2.58 Å"}, "size_correction_in_the_barrier_eV": 0.0, "by_the_learned_potential_alone": {"barrier_eV": 0.46, "energies_along_the_limiting_hop_without_size_correction_eV": [0.0, 0.1, 0.26, 0.39, 0.44, 0.46, 0.31, 0.13, 0.05], "limiting_hop_bows_by_Å": 0.7}}, "structure": {"cell": {"a": 5.813, "c": 11.484}, "sites": [["Ag", "2a", 0, 0, 0], ["Ag", "4d", 0, 0.5, 0.25], ["Sb", "2b", 0, 0, 0.5], ["S", "8i", 0.2356, 0.2356, 0.3796]], "relaxed_in": "r²SCAN", "starting_structure": "a calculated one from the Open Quantum Materials Database"}, "ground_state": {"method": "r²SCAN", "program": "dft", "energy_above_hull_meV_per_atom": 14, "magnetic_order": "none"}, "notes_on_the_results": {"notes": ["As the potential relaxes it, without DFT, the vacancy is lowest at Ag2. It is 0.09 eV higher at Ag1.", "For comparison, r²SCAN by the DFT code puts the limiting saddle 0.40 eV above the same form of the vacancy, with the same correction for the cell's size, where HSE06 has 0.44. r²SCAN's forces were already small for the vacancy and the saddle, which it left as the potential had relaxed them.", "On the vacancy as the potential had relaxed it, HSE06 found forces of 0.22 eV/Å (rms), and took 1 step, which moved atoms by up to 0.04 Å. On the saddle as the potential had relaxed it, HSE06 found forces of 0.22 eV/Å (rms), and took 1 step, which moved atoms by up to 0.11 Å.", "Of 5 candidate hops, the potential has a finished band for 3. With no correction for the cell's size, it has the limiting hop's top at 0.46 eV. The lowest hop that this calculation left to the potential is one from Ag2 to Ag2, of 5.74 Å along c, with its top at 0.73 eV. Those with no finished band include one from Ag1 to Ag1, of 5.81 Å along a, whose roughly relaxed middle lies at 0.93 eV.", "In the supercell the potential has 0.46 eV for the saddle that limits its own easiest path, and on the same structures, with no atom moved, a second potential, PET-OMat, has 0.50 eV."]}, "run_times": {"this_property": ["HSE06 single point (8 atoms, 75 k-points): 19 s on 16 vCPUs (AMD EPYC).", "HSE06 single point, 10 runs (63 atoms, 4 k-points, charged cell): 34 to 73 s each on 32 vCPUs (AMD EPYC), summing to 9.3 min.", "The learned potential PET-MAD, relaxations and nudged elastic bands for a vacancy's hops, then single points of the smaller cell in PET-OMat (63 atoms, at least 3 paths, minima and saddles relaxed again with 319 atoms): 3.0 min on 16 vCPUs (Intel Xeon).", "The learned potential PET-MAD, finite-difference Hessian to precondition DFT's steps, 4 runs (63 atoms): 32 to 53 s each on 4 vCPUs (AMD EPYC), summing to 3.2 min.", "r²SCAN single point, 2 runs (63 atoms, 4 k-points, charged cell): 15 to 18 s each on 16 vCPUs (AMD EPYC).", "r²SCAN single point, 2 runs (63 atoms, 4 k-points, charged cell): 29 to 61 s each on 4 vCPUs (AMD EPYC).", "Together these used 6.3 vCPU-hours."]}}